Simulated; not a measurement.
{"formula": "Ba4SiI3", "space_group": "P2/c", "property": "Bader charges", "method": {"name": "r²SCAN+rVV10, with Bader's analysis of the density", "program": "our DFT code", "known_error": "In our tests on over 100 crystals, our DFT code's and VASP's mean charges of an element differed by 0.01 e in the median, and by about 0.3 e at most, in perchlorates, where our DFT code's match a calculation with all the electrons."}, "notes": ["A Bader charge is not an oxidation state: in a salt it's usually smaller, and in an alloy it also counts how the atoms share the space.", "Our own script averages the atoms' charges, and gives any maximum of the density on a bond between two like atoms of a non-metal or metalloid to those atoms.", "Electrons between the atoms, as in an electride, count as an atom's unless the density has a maximum there.", "The values leave out spin–orbit coupling."], "values": {"mean_charges_e": {"Ba": 1.24, "Si": -2.2, "I": -0.92}, "mean_basin_volumes_Å3": {"Ba": 31.8, "Si": 52.7, "I": 53.7}}, "structure": {"cell": {"a": 8.612, "b": 9.879, "c": 8.495, "beta": 109.34}, "sites": [["Ba", "4g", 0.2191, 0.1066, 0.0024], ["Ba", "4g", 0.2301, 0.3555, 0.4772], ["Si", "2e", 0, 0.1322, 0.25], ["I", "2e", 0, 0.6252, 0.25], ["I", "2f", 0.5, 0.3799, 0.25], ["I", "2f", 0.5, 0.8684, 0.25]], "relaxed_in": "r²SCAN+rVV10", "starting_structure": "a calculated one from the Alexandria database"}, "ground_state": {"method": "r²SCAN+rVV10", "program": "our DFT code", "energy_above_hull_meV_per_atom": 0, "magnetic_order": "none"}, "run_times": {"this_property": ["Our DFT code, r²SCAN+rVV10 single point with Bader charges (16 atoms, 128 k-points): 33 s on 16 vCPUs (Intel Xeon)."]}}